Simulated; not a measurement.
{"formula": "CdGaIO6", "space_group": "P-31c", "property": "relaxed structure and formation energy", "method": {"name": "r²SCAN", "program": "our DFT code", "known_error": "On oxides and halides in our tests, it missed measured formation enthalpies by 0.07 eV per atom and volumes by 1% on average. Its competing phases and elements may have used any of our builds. Put on one zero, their energies agreed within 0.13 meV per atom in nine of ten, but about one magnetic run in fifty ended in another state."}, "notes": ["A learned potential took the relaxation's first steps, and DFT finished it. No distortion of lower symmetry was looked for, except any that an order of spins or orbitals brings, so the crystal may be unstable against one.", "The values with spin–orbit coupling rest on a further run, with no atom moved. All the others leave it out. In our tests on six compounds, our DFT code and VASP differed by 0.01 eV per atom on average in the coupling's effect on the formation energy.", "The hull is built from a list of measured and predicted phases of these elements, in the same method. Most of those were relaxed by a learned potential and then loosely by DFT, which in a few left the potential's cell as it was.", "Our list of phases has no other structure of this formula, so none was compared.", "The gap of an oxide of Zn, Cd, In or tetravalent Sn in r²SCAN is often half the real one."], "structure": {"cell": {"a": 5.098, "c": 9.68}, "sites": [["Cd", "2b", 0, 0, 0], ["Ga", "2c", "1/3", "2/3", 0.25], ["I", "2d", "2/3", "1/3", 0.25], ["O", "12i", 0.0137, 0.3756, 0.6408]], "relaxed_in": "r²SCAN", "before_relaxation": {"source": "a calculated one from the Alexandria database", "space_group": "P-31c", "cell": {"a": 5.171, "c": 9.843}, "sites": [["Cd", "2b", 0, 0, 0], ["Ga", "2c", "1/3", "2/3", 0.25], ["I", "2d", "2/3", "1/3", 0.25], ["O", "12i", 0.0138, 0.3766, 0.6408]]}}, "values": {"formation_energy_eV_per_atom": -1.078, "energy_above_hull_meV_per_atom": 0, "cohesive_energy_eV_per_atom": 3.55, "band_gap_eV": 2.3, "gap_is_direct": false, "least_direct_gap_eV": 2.39, "density_g_per_cm3": 6.17, "volume_Å3_per_atom": 12.1, "magnetic_order": "none", "formation_energy_with_spin_orbit_eV_per_atom": -1.067, "band_gap_with_spin_orbit_eV": 2.31, "least_direct_gap_with_spin_orbit_eV": 2.4, "dimensions_of_bonding": 3, "is_polar": false, "nearest_neighbours_Å": {"I–O": 1.89, "Ga–O": 1.98, "Cd–O": 2.32}, "neighbours": {"Cd": "6 O at 2.32 Å [CdO₆ octahedron]", "Ga": "6 O at 1.98 Å [GaO₆ octahedron, angles 78 to 94°]", "I": "6 O at 1.89 Å [IO₆ octahedron, angles 83 to 94°]", "O": "1 I at 1.89 Å, 1 Ga at 1.98 Å (I–O–Ga 99°) and 1 Cd at 2.32 Å"}, "shortest_distances_of_other_pairs_Å": {"Cd–Ga": 3.81}, "lowest_mixture_of_other_formulas": [{"formula": "Cd(IO3)2", "space_group": "P2_12_12_1", "share_of_atoms": 0.375, "formation_energy_eV_per_atom": -0.593, "structure_is_from": "the Materials Project"}, {"formula": "Ga2O3", "space_group": "C2/m", "share_of_atoms": 0.278, "formation_energy_eV_per_atom": -2.087, "structure_is_from": "the Materials Project"}, {"formula": "Cd5I2O12", "space_group": "P2_1", "share_of_atoms": 0.264, "formation_energy_eV_per_atom": -0.886, "structure_is_by_analogy": true}, {"formula": "O2", "space_group": "C2/m", "share_of_atoms": 0.083, "formation_energy_eV_per_atom": -0.028, "structure_is_from": "the Materials Project"}], "energy_above_that_mixture_meV_per_atom": -40}, "notes_on_the_results": {"notes": ["Through its 6 O, Cd shares corners with 6 Ga and 6 I. Through its 6 O, Ga shares edges with 3 I, and corners with 6 Cd. Through its 6 O, I shares edges with 3 Ga, and corners with 6 Cd.", "The formation energy is relative to hcp Cd, α-Ga, solid I₂ and O₂ molecules.", "The relaxed crystal is itself among the listed phases, one from Alexandria.", "No moments survive from a start with parallel spins.", "The band gap is indirect, from M to Γ. The least direct gap lies at Γ."]}, "run_times": {"relaxation_and_ground_state": ["The learned potential PET-MAD, first guess at the structure, which DFT may not use (18 atoms): 16 s on 4 vCPUs (AMD EPYC).", "Our DFT code, r²SCAN single point, 3 runs (18 atoms): from 8 s (32 k-points) to 19 s (256 k-points) on 4 vCPUs (Intel Xeon), summing to 36 s.", "Our DFT code, r²SCAN relaxation (18 atoms, 48 k-points, 6 steps): 15 s on 4 vCPUs (Intel Xeon).", "Our DFT code, r²SCAN single point with band energies, 2 runs (18 atoms, 48 k-points): 6 s (bands at 21 k-points) and 8 s (bands at 51 k-points) on 4 vCPUs (AMD EPYC).", "Our DFT code, r²SCAN+SOC single point with band energies (18 atoms, 32 k-points, bands at 10 k-points): 5 s on 16 vCPUs (AMD EPYC).", "Together these used 6.7 vCPU-minutes."]}}